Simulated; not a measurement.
{"formula": "YBO2Se", "space_group": "Cmc2_1", "property": "point defect", "of": {"defect": "F on O's site", "site": ["O", "4a", 0, 0.116, 0.5155]}, "method": {"name": "HSE06 supercell at one k-point, with the atoms held where r²SCAN left them after a search in PBEsol, and corrected for its size", "program": "VASP 6.6.1, with our DFT code for the band gap and the permittivities, and pydefect 0.10.1 for the correction"}, "notes": ["Charges from +1 to −1 were calculated, in a supercell of 50 atoms whose images lie 9.7 Å apart. There, at one mean-value k-point, away from Γ, VASP relaxed twelve defect structures with PBEsol, and then, with r²SCAN, the best at each charge that the defect held. A relaxation stops, often at its first step in the second functional, once it is predicted to gain under 4 meV more in the first or 8 meV in the second, and that gain is counted. One that runs out of steps may have up to 50 meV left. The size correction (after Kumagai and Oba) uses a static permittivity of 6.2 to 11.4 by axis. Of two sites it is on the one that is lowest at a charge of +1, by 1.66 eV in PBEsol. Its other charges were started only there, and on another site its levels may differ.", "Only the nearest neighbours are listed, so longer bonds may be left out.", "The remaining notes are on the crystal's structure and ground state.", "The gap in r²SCAN is typically 20 to 30% too narrow, by our tests."], "caution": "Some of these results are doubtful; see the notes after them.", "values": {"host_band_gap_eV": 3.28, "stable_charges": [1, 0, -1], "transition_levels": [{"charges": "+1/0", "above_valence_band_eV": 2.8, "below_conduction_band_eV": 0.48}, {"charges": "0/-1", "above_valence_band_eV": 2.94, "below_conduction_band_eV": 0.34}]}, "structure": {"cell": {"a": 5.635, "b": 16.49, "c": 4.18}, "sites": [["Y", "4a", 0, 0.1805, 0], ["B", "4a", 0, 0.0403, 0.4118], ["O", "4a", 0, 0.0315, 0.0808], ["O", "4a", 0, 0.116, 0.5155], ["Se", "4a", 0, 0.31, 0.5076]], "relaxed_in": "r²SCAN", "starting_structure": "a calculated one from the Open Quantum Materials Database"}, "ground_state": {"method": "r²SCAN", "program": "our DFT code", "energy_above_hull_meV_per_atom": 0, "magnetic_order": "none"}, "notes_on_the_results": {"notes": ["VASP then ran HSE06 on four of the defect's structures and on the perfect cell, with the atoms held. Those are the states that were stable in r²SCAN or might become so, and the hybrid hasn't tested any other charge. The valence-band top is the perfect cell's highest level, moved by r²SCAN's step from its k-point to the true top, and the gap of 3.3 eV is HSE06's by our DFT code.", "As the Fermi level rises through the gap, the defect's charge goes from +1 to 0, then −1. (+1/0) lies 2.80 eV above the valence-band top and 0.48 eV below the conduction-band bottom. (0/−1) lies 2.94 eV above the valence-band top and 0.34 eV below the conduction-band bottom.", "Counting from the valence-band top, the study from r²SCAN's energies, in the same gap, has (+1/0) at 2.58 eV; (0/−1) at 2.90 eV.", "At a charge of +1, it has 1 B at 1.36 Å, where O had 1 B at 1.32 Å. At a charge of 0, with one unpaired electron and 75% of the atoms' spin on one B, it has 1 B at 1.51 Å, where O had 1 B at 1.32 Å. At a charge of −1, it has 2 Y at 2.24 to 2.31 Å and 1 B at 2.35 Å, where O had 1 B at 1.32 Å and 2 Y at 2.29 to 2.40 Å, and lies 1.1 Å off the site, and one B atom has moved 0.7 Å off its site.", "The charge 0 is stable by only 0.07 eV, which is within this method's error, so it may not be stable at all. HSE06 often makes so wide a gap too narrow, by a few tenths of an eV or, in the widest, by over 2 eV, so levels may lie further from one edge or both than is given, and one just inside the true gap may be missed."], "on_the_method": {"known_error": "Twenty donors' levels were 0.13 eV from measured ones on average, but the eight deeper than 0.1 eV were 0.3 off and the worst 1.2."}}, "run_times": {"this_property": ["Our DFT code, r²SCAN single point (10 atoms, 48 k-points): 8 s on 4 vCPUs (AMD EPYC).", "Our DFT code, HSE06 single point with band energies (10 atoms, 48 k-points, bands at 2 k-points): 8.1 min on 16 vCPUs (AMD EPYC).", "Our DFT code, r²SCAN single point with band energies (10 atoms, 105 k-points, bands at 4 k-points): 11 s on 4 vCPUs (AMD EPYC).", "Our DFT code, r²SCAN DFPT Γ-point phonons, permittivity and Born charges with their ground state (10 atoms, 48 k-points, further k-points of its own for the field's response): 30 s on 16 vCPUs (AMD EPYC).", "pydefect, finite-size charge corrections, 19 runs: 2 to 4 s each on 4 vCPUs, summing to 52 s.", "Its runs, timed or not, include those on the perfect crystal, and the semilocal search for the defect's structures."]}}